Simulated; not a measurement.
{"formula": "Mg5ZnIn2", "space_group": "I4/mmm", "property": "plasma frequency and Fermi velocity", "method": {"name": "r²SCAN", "program": "The DFT code and BoltzTraP2 26.3.1", "known_error": "In our tests on 28 metals, its plasma frequencies missed the measured ones by 13% in the median and were mostly too high, most of all in the magnets Fe and FeSn, at 1.7 and 2.6 times the measured."}, "notes": ["BoltzTraP2 interpolated the bands from 712 irreducible k-points. The sums over the Fermi surface are at 300 K, without spin–orbit coupling. The plasma frequency is Drude's, unscreened. All electrons are taken to have one mean free path λ, which isn't calculated. Correlations that make electrons heavier are left out."], "values": {"plasma_frequency_eV": 7.54, "rms_fermi_velocity_1e5_m_per_s": 11.5, "resistivity_times_mean_free_path_1e-16_ohm_m2": 10.4, "lowest_plasma_frequency_eV": 6.52, "highest_plasma_frequency_eV": 8.01, "resistivity_times_mean_free_path_along_best_axis_1e-16_ohm_m2": 9.42, "resistivity_times_mean_free_path_along_worst_axis_1e-16_ohm_m2": 13.4}, "structure": {"cell": {"a": 4.437, "c": 17.376}, "sites": [["Mg", "2a", 0, 0, 0], ["Mg", "8g", 0, 0.5, 0.1197], ["Zn", "2b", 0, 0, 0.5], ["In", "4e", 0, 0, 0.2486]], "relaxed_in": "r²SCAN", "starting_structure": "a calculated one from the Alexandria database"}, "ground_state": {"method": "r²SCAN", "program": "dft", "energy_above_hull_meV_per_atom": 70, "magnetic_order": "none"}, "notes_on_the_results": {"notes": ["The plasma frequency is 8.01 eV in the ab plane and 6.52 along c, with a root mean square of 7.54. On their own k-mesh, these sums have 0.35 states per eV and atom at the Fermi level.", "The resistivity times λ is 9.42 × 10⁻¹⁶ Ω m² in the ab plane and 13.4 along c, with a harmonic mean of 10.4."]}, "run_times": {"this_property": ["r²SCAN single point with band energies, 2 runs (8 atoms, 243 k-points): 10 s (bands at 60 k-points) and 12 s (bands at 108 k-points) on 4 vCPUs (AMD EPYC).", "r²SCAN single point with band energies, 5 runs (8 atoms, 243 k-points): from 7 s (bands at 320 k-points) to 14 s (bands at 712 k-points) on 16 vCPUs (AMD EPYC), summing to 46 s.", "BoltzTraP2, band interpolation and Boltzmann transport, 4 runs (8 atoms, 6 bands): from 12 s (60 irreducible k-points) to 18 s (712 irreducible k-points) on 4 vCPUs (AMD EPYC), summing to 60 s.", "Together these used 18 vCPU-minutes."]}}